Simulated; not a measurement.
{"formula": "Rb2WO4", "space_group": "C2/m", "property": "refractive index and optical absorption", "method": {"name": "r²SCAN by independent particles, moved to HSE06's gap, without excitons, local fields, phonons or spin–orbit coupling", "program": "dft", "known_error": "In our tests on 54 crystals with direct gaps over 1.2 eV, it missed the refractive index measured below the gap by 3% on average, while Abbe numbers were about a quarter too high, and absorption near the edge was often only half the measured."}, "notes": ["If p, d or f levels of W form a band edge, spin–orbit coupling mixes them, which can brighten a weak or forbidden transition, though not one that parity forbids, and can shrink the spread between polarisations.", "The onsets share the error of HSE06's gap. In our tests on 35 oxides of early transition metals to which it gave over 4 eV, HSE06's gap was always wider than the measured one, mostly an edge of absorption, by 1.0 eV on average.", "The remaining notes are on the crystal's structure and ground state.", "In a wide-gap oxide of Ti, V, Nb, Ta, Mo or W, the gap in r²SCAN is typically 0 to 15% below the measured edge of absorption, by our tests."], "structure": {"cell": {"a": 12.874, "b": 6.27, "c": 7.874, "beta": 115.82}, "sites": [["Rb", "4i", 0.0104, 0, 0.2368], ["Rb", "4i", 0.3444, 0, 0.2553], ["W", "4i", 0.3257, 0, 0.7774], ["O", "4i", 0.1746, 0, 0.6258], ["O", "4i", 0.4097, 0, 0.6472], ["O", "8j", 0.1421, 0.2681, 0.0782]], "relaxed_in": "r²SCAN", "starting_structure": "a measured one from the Crystallography Open Database"}, "values": {"refractive_index_at_long_wavelengths": 1.7, "electronic_permittivity": 2.88, "refractive_index_at_589_nm": 1.72, "refractive_index_at_589_nm_by_polarisation": {"at 39° from c": 1.71, "along b": 1.72, "at 13° from a": 1.73}, "birefringence_at_long_wavelengths": 0.014, "birefringence_at_589_nm": 0.014, "abbe_number": 44, "onset_of_direct_absorption_at_1_per_μm_eV": 6.7, "onset_above_band_gap_eV": 0.52, "onset_of_direct_absorption_at_10_per_μm_eV": 6.82, "direct_absorption_at_589_nm_per_μm": 0, "efficiency_of_an_ideal_solar_cell_0.5_μm_thick_by_direct_absorption_percent": 0.0}, "ground_state": {"method": "r²SCAN", "program": "dft", "energy_above_hull_meV_per_atom": 0, "magnetic_order": "none"}, "notes_on_the_results": {"notes": ["Every transition is moved up by 0.96 eV, which makes the least direct gap 6.31 eV, as in HSE06. The band gap in HSE06 is 6.17 eV, and without phonons nothing is absorbed between the two.", "The transition across r²SCAN's least direct gap, at Γ, is forbidden or nearly so: its Kane energy 2|p|²/m is under 0.01 eV. The first transition at that point whose mean Kane energy is 1 eV or more lies 0.66 eV higher.", "Direct absorption that is under 1 per μm, but can still matter in a thick piece, begins at the least direct gap of 6.31 eV.", "Some polarisation reaches 1 per μm at 6.62 eV, and at 6.76 eV all of them do, a spread of 0.14 eV. The first polarisation lies along b and the last at 11° from c, 90° apart.", "Up to 13 eV, the mean ε₂, smoothed, has peaks of 6.0 at 7.1 eV, 2.3 at 8.9 eV, 4.6 at 9.8 eV and 4.1 at 10.7 eV."]}, "run_times": {"this_property": ["HSE06 single point with band energies (14 atoms, 3×3×3 k-mesh, bands at 6 k-points): 22 s on 16 vCPUs (AMD EPYC).", "r²SCAN single point with independent-particle optics, 2 runs (14 atoms, 60 k-points): 19 s (1 k-point for the optics, 43 empty bands) and 4.3 min (65 empty bands) on 4 vCPUs (AMD EPYC).", "Together these used 24 vCPU-minutes."]}}